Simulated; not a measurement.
{"formula": "NaRhO2", "space_group": "R-3m", "property": "Seebeck coefficient against doping and temperature", "of": {"carriers": "electrons"}, "method": {"name": "Boltzmann equation at a constant relaxation time, on r²SCAN's bands with spin–orbit coupling", "program": "The DFT code and BoltzTraP2 26.3.1", "known_error": "In our only tests with gaps over 1 eV in r²SCAN, on three oxides and TiCoSb, whose gaps reach 2.2 eV, it fell short of all 14 measured coefficients, typically by a third."}, "notes": ["BoltzTraP2 interpolated the bands from 271 k-points that symmetry leaves distinct, and misses further points near the edges by about 1 meV.", "Each mass is that of one parabolic band with as many electrons and the same conductivity or Seebeck coefficient.", "The values without an axis are for grains of all orientations side by side.", "While one sign of carrier conducts, the coefficient depends on how the relaxation time changes with energy, and not on its length. The second set of values has scattering in proportion to the density of states, which in doped crystals missed measurements by more, nearly always falling short, and sometimes had the wrong sign.", "Doping only moves the Fermi level in the static crystal's bands, which is crude at 10²¹ per cm³. Phonon drag and polarons are left out, and whether the crystal can be so doped or so heated isn't calculated.", "The remaining notes are on the crystal's structure and ground state.", "In our tests on compounds of Rh, Ir, Pd, Pt or Au with oxygen or a halogen, the gap in r²SCAN was typically 30 to 50% narrower than HSE06's, which may itself be too wide."], "caution": "Some of these results are doubtful; see the notes after them.", "structure": {"cell": {"a": 3.116, "c": 15.318}, "sites": [["Na", "3a", 0, 0, 0], ["Rh", "3b", 0, 0, 0.5], ["O", "6c", 0, 0, 0.2337]], "relaxed_in": "r²SCAN", "starting_structure": "a measured one from the Crystallography Open Database"}, "values": {"net_doping_per_cm3": [1e+18, 1e+19, 1e+20, 1e+21], "seebeck_coefficient_microvolt_per_K": {"300 K": [-645, -447, -254, -95], "600 K": [-740, -541, -345, -163], "900 K": [-792, -594, -396, -206]}, "seebeck_coefficient_with_scattering_by_density_of_states_microvolt_per_K": {"300 K": [-589, -391, -202, -53], "600 K": [-679, -481, -285, -107], "900 K": [-731, -533, -336, -148]}, "seebeck_coefficient_by_axis_microvolt_per_K": {"a": {"300 K": [-646, -448, -254, -95], "600 K": [-740, -542, -345, -163], "900 K": [-792, -594, -397, -207]}, "c": {"300 K": [-645, -447, -254, -95], "600 K": [-739, -541, -345, -163], "900 K": [-791, -593, -395, -204]}}, "conductivity_over_relaxation_time_1e18_per_ohm_m_s": {"300 K": [0.029, 0.29, 2.9, 26], "600 K": [0.026, 0.26, 2.5, 24], "900 K": [0.022, 0.22, 2.2, 21]}, "conductivity_over_relaxation_time_by_axis_1e18_per_ohm_m_s": {"a": {"300 K": [0.032, 0.32, 3.2, 29], "600 K": [0.028, 0.28, 2.8, 26], "900 K": [0.025, 0.25, 2.5, 23]}, "c": {"300 K": [0.023, 0.23, 2.2, 20], "600 K": [0.02, 0.2, 2.0, 18], "900 K": [0.017, 0.17, 1.7, 16]}}, "undoped_seebeck_coefficient_microvolt_per_K": {"900 K": -745}, "undoped_seebeck_coefficient_with_scattering_by_density_of_states_microvolt_per_K": {"900 K": -908}, "undoped_seebeck_coefficient_by_axis_microvolt_per_K": {"a": {"900 K": -675}, "c": {"900 K": -980}}, "undoped_conductivity_over_relaxation_time_1e18_per_ohm_m_s": {"900 K": 0.00093}, "undoped_conductivity_over_relaxation_time_by_axis_1e18_per_ohm_m_s": {"a": {"900 K": 0.0011}, "c": {"900 K": 0.00064}}, "undoped_carriers_of_each_sign_per_cm3": {"900 K": 3.6e+16}, "fermi_level_above_the_conduction_band_bottom_eV": {"300 K": [-0.13, -0.07, -0.01, 0.1], "600 K": [-0.32, -0.2, -0.08, 0.07], "900 K": [-0.53, -0.35, -0.17, 0.03]}, "conductivity_mass_in_electron_masses": {"300 K": [0.98, 0.98, 0.99, 1.1], "600 K": [1.1, 1.1, 1.1, 1.2], "900 K": [1.3, 1.3, 1.3, 1.4]}, "seebeck_mass_in_electron_masses": {"300 K": [3.2, 3.2, 3.3, 3.4], "600 K": [3.4, 3.4, 3.4, 3.4], "900 K": [3.4, 3.4, 3.4, 3.4]}, "highest_power_factor_over_relaxation_time_1e10_W_per_m_K2_s": {"300 K": 25, "600 K": 63, "900 K": 88}, "doping_at_that_power_factor_per_cm3": {"300 K": 5e+20, "600 K": 1e+21, "900 K": 1e+21}, "seebeck_coefficient_at_that_power_factor_microvolt_per_K": {"300 K": -135, "600 K": -163, "900 K": -206}, "gap_of_these_bands_eV": 1.72}, "ground_state": {"method": "r²SCAN", "program": "dft", "energy_above_hull_meV_per_atom": 0, "magnetic_order": "none"}, "notes_on_the_results": {"notes": ["The bands have a gap of 1.72 eV, against a gap of 1.72 eV without spin–orbit coupling.", "Within 0.3 eV of their bottom, the conduction bands have minima at a point near k = (0.28, 0, 1.03) (6 valleys). Here k is in the reciprocal axes of the conventional cell. Valleys with a barrier of under 15 meV between them count as one.", "The undoped values hang on the gap, and the coefficient above all on the assumption that electrons and holes have the same relaxation time. At 900 K they hold only for a perfect crystal, since a real one's defects can outnumber so few carriers. At 900 K the coefficient can be tens of μV/K off, since the sums count no state over 18 kT from the Fermi level. At 300 and 600 K the gap is too wide for the sums to give them.", "The highest power factor is sought among the dopings of 10¹⁷ to 10²¹ per cm³ that give the coefficient the carriers' own sign, and leave the Fermi level within 0.5 eV of the gap. At 600 and 900 K it is still rising at one of those limits."]}, "run_times": {"this_property": ["r²SCAN+SOC single point with band energies, 3 runs (4 atoms, 256 k-points): from 9 s (bands at 63 k-points) to 15 s (bands at 150 k-points) on 4 vCPUs (AMD EPYC), summing to 36 s.", "BoltzTraP2, band interpolation and Boltzmann transport (4 atoms, 5 bands, 271 irreducible k-points): 13 s on 4 vCPUs (AMD EPYC).", "BoltzTraP2, band interpolation and search for valleys (4 atoms, 5 bands, 271 irreducible k-points): 7 s on 4 vCPUs (AMD EPYC).", "Together these used 3.7 vCPU-minutes."]}}